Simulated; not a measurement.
{"formula": "KEuSiS4", "space_group": "P2_1", "property": "an insulator's onset of absorption, refractive index and limiting solar efficiency", "method": {"name": "an absorption spectrum, starting from the crystal as relaxed in r²SCAN", "program": "dft", "settings": {"gap": "HSE06", "wavelength": 589, "thickness": 500}, "run_in": "r²SCAN", "in_general": "Direct transitions are summed as independent particles, usually on r²SCAN's bands, and all are moved by one shift, to the chosen method's least direct gap. Excitons, local fields, phonons and spin–orbit coupling are left out. Abbe numbers are typically a quarter too high, and absorption near the edge is often only half the measured. The DFT code gives the shifted dielectric function and the gap's transitions, from few k-points, since it interpolates by k·p theory. Our own scripts work out the absorption, indices, Kane energy and a film's limiting efficiency under NREL's ASTM G173 spectrum.", "caveats": ["The ground state's runs didn't search the filling of the open d or f shell, so a state of lower energy, perhaps with a gap, may have been missed."]}, "caution": "Some of these results are doubtful; see the notes after them.", "values": {"photon_energy_at_which_absorption_reaches_1_per_μm_in_eV": null, "height_of_the_onset_of_absorption_above_the_band_gap_in_eV": null, "Kane_energy_of_the_transition_across_the_least_direct_gap_in_eV": null, "spread_of_the_onset_of_absorption_between_polarisations_in_eV": null, "absorption_coefficient_at_589_nm_in_per_μm": null, "limiting_solar_efficiency_of_a_film_500_nm_thick_in_%": null, "refractive_index_at_589_nm": null, "refractive_index_at_589_nm_if_that_lies_below_the_direct_gap": null, "long-wave_refractive_index_by_independent_particles": null, "electronic_permittivity_by_independent_particles": null, "birefringence_at_589_nm": null, "birefringence_at_589_nm_if_that_lies_below_the_direct_gap": null, "long-wave_birefringence_by_independent_particles": null, "Abbe_number": null}, "structure": {"cell": {"a": 6.569, "b": 6.721, "c": 8.583, "beta": 107.27}, "sites": [["K", "2a", 0.2308, 0, 0.4341], ["Eu", "2a", 0.2665, 0.0304, 0.9449], ["Si", "2a", 0.2822, 0.482, 0.1807], ["S", "2a", 0.0856, 0.4328, 0.9378], ["S", "2a", 0.0894, 0.4787, 0.3373], ["S", "2a", 0.4833, 0.7539, 0.772], ["S", "2a", 0.4654, 0.7469, 0.2064]], "relaxed_in": "r²SCAN", "starting_structure": "a measured one from the Crystallography Open Database"}, "notes_on_the_results": {"notes": ["Optical spectrum by independent particles, in the DFT code with r²SCAN, without excitons, local fields, phonons or spin–orbit coupling. Every transition is moved up by 0.96 eV, which makes the least direct gap the same as in HSE06, 1.03 eV. The band gap in HSE06 is 1.01 eV, and without phonons nothing is absorbed between the two.", "The transition across r²SCAN's least direct gap, at the zone-boundary point k = (0, 0, 0.5), is forbidden or nearly so: its Kane energy 2|p|²/m is under 0.01 eV. No transition at that point up to 3.0 eV higher has a mean Kane energy of 1 eV.", "Averaged over polarisations, absorption reaches 1 per μm (10⁴ cm⁻¹) at 1.04 eV, which is 0.03 eV above the band gap of 1.01 eV, and 10 per μm at 1.34 eV. At 589 nm (2.10 eV) it is 13 per μm.", "Some polarisation reaches 1 per μm at 1.03 eV, and at 1.23 eV all of them do, a spread of 0.20 eV. The first polarisation lies along b and the last at 5° from c, 90° apart. In between, the strongest absorption falls back to 1.8 per μm, at 1.21 eV.", "Up to 8 eV, the mean ε₂ has a peak of 6.3 at 1.5 eV.", "With the ions held, the mean permittivity is 6.00 in the static limit, for a long-wave index of 2.45 and a birefringence of 0.391. At 589 nm the mean refractive index is 1.81 (1.42 at 8° from a, 1.91 along b and 2.10 nearly perpendicular to the ab plane), with a birefringence of 0.680. That photon's energy lies above the direct gap, so the index there is the real part of a complex one, and can change fast with the wavelength. The mean index doesn't rise from 656 nm to 486, where it is 1.94 and 1.78, so it has no Abbe number.", "Sunlight (AM1.5G) offers 47.6 mA/cm² above the band gap of 1.01 eV, of which a film 500 nm thick on a mirror, with no reflection at its front, absorbs 44.3. With only the radiative loss of a perfect absorber with that gap, the film's efficiency would be 29.4%.", "The shift exceeds the gap that it corrects, so the strength of the absorption near the edge is uncertain. In a magnet one shift for all transitions is crude, and those within an ion's own shell, which colour many such crystals, are missing. r²SCAN misplaces the f levels of Eu, so the transitions from or to them are unreliable.", "The unshifted direct gap is under 0.15 eV. The dipoles grow as one over that gap, and a shift doesn't shrink them, so the absorption near the edge can be far too high. These values therefore don't count as results."]}, "run_times": {"this_calculation": ["HSE06 single point with band energies (14 atoms, 24 k-points, bands at 6 k-points, spin-polarised): 60 s on 16 vCPUs (AMD EPYC).", "r²SCAN single point with independent-particle optics, 2 runs (14 atoms, 240 k-points, spin-polarised): 2.2 min (1 k-point for the optics, 42 empty bands) and 33 min (90 empty bands) on 16 vCPUs.", "Together these used 9.6 vCPU-hours."]}}